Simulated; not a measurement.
{"subject": "Diffusion of one Ni adatom at a close-packed step of Pt(100)", "series": ["Adatoms at a close-packed step of Pt(100), in which the adatom changes", "Ni adatoms at a close-packed step of metals' fcc (100) faces, in which the substrate's metal changes"], "substrate": "The cell has Pt₈₀ and one adatom, in 11.10 × 12.72 Å at 84°, and is 23.7 Å high. It was cut from the fcc crystal (a = 3.926 Å in r²SCAN+rVV10), with close-packed rows along x, and its lowest 40 atoms are held. The slab is the vicinal (9 1 1) face, whose straight steps have no kinks and lie only four or five rows apart. The clean slab was relaxed in each semilocal method, also from one random shake, which found nothing lower by over 0.02 eV. No other reconstruction was tried, whatever the real face does.", "method": {"r²SCAN+rVV10": "Plane-wave PAW in the DFT code, with a cutoff of 570 eV (the middle of a smooth one), 3 × 3 k-points centred on Γ, Gaussian smearing of 0.15 eV extrapolated to zero, and a dipole correction. Spin is collinear, with a free moment. Each site and saddle is converged to 0.03 eV/Å on DFT's own forces, and each saddle's DFT curvature along its path is negative or nearly zero, unless a doubt says otherwise. Forces had an SCF tolerance of 1e-6 eV an atom, which is looser than the default. Each energy had the default, and the program's search for lower electronic states.", "PBEsol": "Converged in the same way at its own lattice constant (-0.2%), with a cutoff of 420 eV. Its points began at r²SCAN+rVV10's, and it had no search of its own for other sites or paths.", "RPBE": "Converged in the same way at its own lattice constant (+1.7%), with a cutoff of 420 eV. Its points began at r²SCAN+rVV10's, and it had no search of its own for other sites or paths.", "search": "The learned potential PET-OMat-S v1.0.0, corrected to this case's 48 r²SCAN+rVV10 points, proposed the structures. From 25 unlike places it found 5 sites and traced 5 paths between sites, and 3 exchanges with one surface atom, of which DFT followed the lowest if it came within about 0.6 eV of the hops. Every energy here is DFT's, but which sites a saddle joins, and the stability of each point in other directions, rest on that corrected potential.", "left_out": "The energies have no zero-point or thermal part, and no spin–orbit coupling. The cell is neutral, and the surface has no defects but those named."}, "known_errors": ["Against 5 measured barriers along steps, r²SCAN+rVV10's median error is 35% (0.27 eV), and against 10 measured Ehrlich–Schwoebel barriers it is 0.15 eV (120% of their mean size), with 0.68 eV the worst. PBEsol's are 39% and 136%, and RPBE's 30% and 98%. Always guessing the median measured value would err by 18% and 0.05 eV (44%), so both miss our marks. It was noticed afterwards that one measured descent probably counts from a trap at the step's brink. Counted so, r²SCAN+rVV10's median error falls to 0.10 eV (85%), which still misses. Real steps have kinks, at which descent can be easier. On flat faces, mostly of metals, r²SCAN+rVV10's barriers have a median error of 26% against 87 measurements, which misses our mark of 20%.", "Against 26 measured adsorption energies of metal atoms, nearly all on metals, r²SCAN+rVV10's median error is 26% (0.53 eV; always guessing the measured median gives 15%), and it binds too strongly in 21. That misses our mark of 10%.", "A harder search from other starts, begun on another potential, was made for 7 random cases of this sort (1 slower one had not ended, and may do worse). It changed none of 27 barriers by over 0.03 eV, and 1 more had a value in only one of the searches. Rearranged structures are only met by chance, and it met one over 0.1 eV below the usual search's lowest in none of those cases.", "In 4 random cases at steps, one more layer with a finer k-mesh and more vacuum changed barriers by a mean of 0.02 eV (4% of their mean size) and at most 0.05 eV, and adsorption energies by a mean of 0.01 eV (1% or less of their mean size) and at most 0.01 eV. It changed one case's Ehrlich–Schwoebel barriers by more, from +0.09 to -0.06 eV by a hop, and from -0.07 to -0.16 by exchange. Wider terraces weren't tried. "], "meanings": "An adsorption energy is from the clean slab and the free atom, and is negative where the atom binds. The terrace's hop runs along the step, between the first and second rows behind the edge's own. A barrier for descending counts from the lowest site at the brink, or from the terrace's if the brink has none. An Ehrlich–Schwoebel barrier is the descent's saddle less that of the terrace's hop. In an exchange the adatom takes the place of an atom of the edge, and pushes it out to the step's foot. Exchange on the terrace and along the foot isn't covered, though on some (100) faces it is the terrace's easier move.", "doubts": ["Some of these results are doubtful; see the notes after them."], "energies_eV": {"barrier for hopping on the terrace": {"r²SCAN+rVV10": 0.955, "PBEsol": 1.044, "RPBE": 0.889}, "barrier for hopping along the step's foot": {"r²SCAN+rVV10": 0.656, "PBEsol": 0.757, "RPBE": 0.623}, "barrier for descending by a hop": {"r²SCAN+rVV10": 1.038, "PBEsol": 1.17, "RPBE": 0.94}, "Ehrlich–Schwoebel barrier, by a hop": {"r²SCAN+rVV10": 0.173, "PBEsol": 0.139, "RPBE": 0.071}, "barrier for descending by exchange": {"r²SCAN+rVV10": 0.881, "PBEsol": 1.067, "RPBE": 0.817}, "Ehrlich–Schwoebel barrier, by exchange": {"r²SCAN+rVV10": 0.016, "PBEsol": 0.037, "RPBE": -0.051}, "energy at the step's foot, from the terrace": {"r²SCAN+rVV10": -0.219, "PBEsol": -0.172, "RPBE": -0.115}, "adsorption energy at the step's foot": {"r²SCAN+rVV10": -4.971, "PBEsol": -5.272, "RPBE": -4.032}}, "agreement_between_methods": ["The barrier for hopping along the step's foot spans 0.134 eV among these 3 methods, or 20% of their mean size.", "They disagree on the sign of the Ehrlich–Schwoebel barrier, by exchange.", "The adsorption energy at the step's foot spans 1.240 eV among these 3 methods, or 26% of their mean size.", "Of descent by a hop and descent by exchange, descent by exchange is lower in r²SCAN+rVV10, PBEsol and RPBE."], "rates_per_second": {"about": "At 25, 100, 250 and 400 °C, for crossing one copy of that saddle from the site that its barrier counts from, by transition-state theory with no tunnelling or recrossing. Every method takes r²SCAN+rVV10's prefactors, which treat the adatom alone, on a held slab, as a quantum harmonic oscillator. The prefactors haven't been checked against measurements, and an error of 0.1 eV in a barrier changes a rate 49-fold at 25 °C and 5.6-fold at 400 °C.", "hopping on the terrace": {"prefactor": "4.1e12, 4.1e12, 4.1e12, 4.1e12 (from vibrations of 4.7, 5.0 and 5.9 THz at the site, and 5.3 and 6.5 THz across the saddle)", "r²SCAN+rVV10": "3.0e-4, 5.2e-1, 2.6e3, 2.9e5", "PBEsol": "9.3e-6, 3.3e-2, 3.6e2, 6.3e4", "RPBE": "3.9e-3, 4.1e0, 1.1e4, 9.1e5", "fastest_over_slowest": "4.2e2, 1.2e2, 31, 14"}, "hopping along the step's foot": {"prefactor": "5.1e12, 5.1e12, 5.1e12, 5.1e12 (from vibrations of 4.3, 4.5 and 6.2 THz at the site, and 3.4 and 7.0 THz across the saddle)", "r²SCAN+rVV10": "4.2e1, 7.1e3, 2.4e6, 6.2e7", "PBEsol": "8.2e-1, 3.1e2, 2.6e5, 1.1e7", "RPBE": "1.5e2, 2.0e4, 5.1e6, 1.1e8", "fastest_over_slowest": "1.8e2, 65, 20, 10"}, "descending by a hop": {"prefactor": "4.1e12, 4.1e12, 4.1e12, 4.1e12 (from vibrations of 4.8, 4.8 and 5.9 THz at the site, and 5.0 and 6.6 THz across the saddle)", "r²SCAN+rVV10": "1.2e-5, 3.9e-2, 4.1e2, 6.9e4", "PBEsol": "6.9e-8, 6.5e-4, 2.2e1, 7.1e3", "RPBE": "5.3e-4, 8.3e-1, 3.6e3, 3.8e5", "fastest_over_slowest": "7.7e3, 1.3e3, 1.6e2, 53"}, "descending by exchange": {"prefactor": "4.1e12, 4.1e12, 4.1e12, 4.1e12 (assumed to be that for hopping on the terrace, so these rates may be tenfold off or more)", "r²SCAN+rVV10": "5.3e-3, 5.2e0, 1.3e4, 1.0e6", "PBEsol": "3.8e-6, 1.6e-2, 2.2e2, 4.2e4", "RPBE": "6.4e-2, 3.8e1, 5.5e4, 3.1e6", "fastest_over_slowest": "1.7e4, 2.4e3, 2.6e2, 74"}}, "sites_and_saddles_in_r²SCAN+rVV10": {"terrace site": {"nearest_neighbours_A": "1 Pt at 2.45, 2 Pt at 2.46, 1 Pt at 2.51", "distance_beyond_the_edge's_row_A": -4.07, "height_over_the_edge's_row_A": 1.59, "most_displaced_atom_of_the_slab": "Pt, by 0.10 Å", "adatom's_Bader_charge_e": 0.5, "adatom's_Hirshfeld_moment_muB": -1.32, "cell's_moment_muB": 0.15, "change_in_the_work_function_eV": -0.27, "atoms_around_the_adatom_A": "Ni 0.00 0.00 0.00; Pt -1.40 -1.22 -1.60; Pt -1.41 1.60 -1.23; Pt 1.43 1.58 -1.23; Pt 1.46 -1.23 -1.62; Pt 0.02 0.45 -3.32"}, "saddle on the terrace": {"energy_over_the_terrace_site_eV": 0.955, "nearest_neighbours_A": "1 Pt at 2.36, 1 Pt at 2.37", "distance_beyond_the_edge's_row_A": -4.07, "height_over_the_edge's_row_A": 1.95, "most_displaced_atom_of_the_slab": "Pt, by 0.14 Å", "adatom's_Bader_charge_e": 0.51, "adatom's_Hirshfeld_moment_muB": 1.39, "cell's_moment_muB": 0.09, "change_in_the_work_function_eV": -0.46, "adatom's_rough_share_of_the_motion_along_the_path": 0.95, "atoms_around_the_adatom_A": "Ni 0.00 0.00 0.00; Pt 0.00 -1.25 -2.00; Pt -0.01 1.74 -1.60; Pt -2.76 -1.12 -1.98; Pt 2.76 1.62 -1.62; Pt 2.77 -1.13 -1.99; Pt -2.77 1.63 -1.62; Pt -1.37 0.51 -3.67; Pt 1.37 0.51 -3.67"}, "site at the brink": {"energy_over_the_terrace_site_eV": 0.09, "nearest_neighbours_A": "2 Pt at 2.45, 1 Pt at 2.49, 1 Pt at 2.51", "distance_beyond_the_edge's_row_A": -1.36, "height_over_the_edge's_row_A": 1.55, "most_displaced_atom_of_the_slab": "Pt, by 0.10 Å", "adatom's_Bader_charge_e": 0.47, "adatom's_Hirshfeld_moment_muB": 1.29, "cell's_moment_muB": 3.82, "change_in_the_work_function_eV": -0.3, "atoms_around_the_adatom_A": "Ni 0.00 0.00 0.00; Pt 1.43 -1.17 -1.61; Pt -1.44 -1.16 -1.61; Pt 1.41 1.60 -1.28; Pt -1.43 1.62 -1.28; Pt -0.01 0.57 -3.35"}, "saddle of the descent by a hop": {"energy_over_the_terrace_site_eV": 1.128, "nearest_neighbours_A": "1 Pt at 2.34, 1 Pt at 2.38", "distance_beyond_the_edge's_row_A": 0.52, "height_over_the_edge's_row_A": 1.83, "most_displaced_atom_of_the_slab": "Pt, by 0.12 Å", "adatom's_Bader_charge_e": 0.45, "adatom's_Hirshfeld_moment_muB": 1.33, "cell's_moment_muB": 1.99, "change_in_the_work_function_eV": -0.54, "adatom's_rough_share_of_the_motion_along_the_path": 0.99, "atoms_around_the_adatom_A": "Ni 0.00 0.00 0.00; Pt 1.46 -0.23 -1.82; Pt -1.51 -0.22 -1.83; Pt -0.03 1.62 -3.20; Pt 1.36 -2.92 -2.23; Pt -1.42 -2.92 -2.23; Pt -0.03 -1.20 -3.89"}, "saddle of the descent by exchange": {"energy_over_the_terrace_site_eV": 0.971, "nearest_neighbours_A": "1 Pt at 2.37, 1 Pt at 2.46, 1 Pt at 2.47, 1 Pt at 2.50", "distance_beyond_the_edge's_row_A": -0.51, "height_over_the_edge's_row_A": 0.39, "most_displaced_atom_of_the_slab": "Pt, by 1.76 Å, with its neighbours 1 Ni at 2.37, 1 Pt at 2.49, 1 Pt at 2.69, 1 Pt at 2.80 Å", "adatom's_Bader_charge_e": 0.54, "adatom's_Hirshfeld_moment_muB": 1.26, "cell's_moment_muB": 5.29, "change_in_the_work_function_eV": -0.19, "adatom's_rough_share_of_the_motion_along_the_path": 0.5, "atoms_around_the_adatom_A": "Ni 0.00 0.00 0.00; Pt -0.96 2.14 0.35; Pt -0.54 -2.32 -0.63; Pt 0.87 -0.42 -2.27; Pt 2.43 0.54 -0.28; Pt -1.81 -0.42 -2.21; Pt 0.91 2.36 -1.57; Pt 2.25 -2.15 -0.64; Pt -3.26 0.67 -0.26; Pt -2.01 2.38 -1.89; Pt -3.28 -2.13 -0.65; Pt -0.48 1.20 -3.96"}, "site at the step's foot": {"energy_over_the_terrace_site_eV": -0.219, "nearest_neighbours_A": "2 Pt at 2.45, 2 Pt at 2.58, 1 Pt at 2.70", "distance_beyond_the_edge's_row_A": 2.8, "height_over_the_edge's_row_A": -0.14, "most_displaced_atom_of_the_slab": "Pt, by 0.13 Å", "adatom's_Bader_charge_e": 0.54, "adatom's_Hirshfeld_moment_muB": 1.33, "cell's_moment_muB": 3.42, "change_in_the_work_function_eV": -0.17, "atoms_around_the_adatom_A": "Ni 0.00 0.00 0.00; Pt 1.48 -0.96 -1.71; Pt -1.47 -0.96 -1.71; Pt -1.41 1.74 -1.28; Pt 1.41 1.74 -1.28; Pt 0.00 -2.69 -0.26; Pt 0.00 0.57 -3.47; Pt 2.80 -2.80 -0.27; Pt -2.80 -2.80 -0.27"}, "saddle along the step's foot": {"energy_over_the_terrace_site_eV": 0.438, "nearest_neighbours_A": "1 Pt at 2.36, 1 Pt at 2.56, 1 Pt at 2.66, 1 Pt at 2.82", "distance_beyond_the_edge's_row_A": 2.38, "height_over_the_edge's_row_A": 0.29, "most_displaced_atom_of_the_slab": "Pt, by 0.30 Å", "adatom's_Bader_charge_e": 0.56, "adatom's_Hirshfeld_moment_muB": 1.35, "cell's_moment_muB": 2.01, "change_in_the_work_function_eV": -0.22, "adatom's_rough_share_of_the_motion_along_the_path": 0.94, "atoms_around_the_adatom_A": "Ni 0.00 0.00 0.00; Pt -0.31 -0.53 -2.27; Pt 1.10 -2.23 -0.60; Pt -0.29 2.13 -1.56; Pt -1.65 -2.20 -0.61; Pt 2.51 -0.42 -1.97; Pt -3.10 -0.43 -2.00; Pt 2.46 2.22 -1.70; Pt -3.06 2.21 -1.72; Pt 1.11 1.07 -3.86"}}, "clean_surface": {"work_function_eV": {"r²SCAN+rVV10": 5.72, "PBEsol": 5.71, "RPBE": 5.43}}, "free_atom": {"moment_muB": {"r²SCAN+rVV10": 2.0, "PBEsol": 2.0, "RPBE": 2.0}}, "notes_on_the_results": {"doubts": ["For the clean slab, the program warned in r²SCAN+rVV10 that it couldn't rule out a lower magnetic state."]}, "run_times": ["r²SCAN+rVV10 relaxation of a bulk metal in the DFT code (1 atoms): 10 s on 8 vCPUs (AMD EPYC).", "r²SCAN+rVV10 relaxation of a clean slab (80 atoms): 2,589 s on 16 vCPUs (AMD EPYC).", "search for sites and paths on the learned potential PET-OMat-S v1.0.0 (81 atoms): 152 s on 8 vCPUs (AMD EPYC).", "r²SCAN+rVV10 single points that steer the search in the DFT code, 7 runs (81 atoms): 29 to 54 s each on one H100.", "search for sites and paths on the learned potential PET-OMat-S v1.0.0, corrected to the DFT points so far, 5 runs (81 atoms): 156 to 306 s each on 8 vCPUs (AMD EPYC, Intel Xeon).", "r²SCAN+rVV10 points that settle a minimum, and its search for lower states, in the DFT code, 4 runs (81 atoms): 64 to 125 s each on one H100.", "r²SCAN+rVV10 points that settle a saddle, and its search for lower states, in the DFT code, 6 runs (81 atoms): 89 to 309 s each on one H100.", "r²SCAN+rVV10 single point of a clean slab, with the search for lower states, in the DFT code (80 atoms): 2,770 s on 16 vCPUs (Intel Xeon 6975P-C).", "r²SCAN+rVV10 states of a free atom in the DFT code (1 atoms): 123 s on 8 vCPUs (AMD EPYC).", "r²SCAN+rVV10 single points for the adatom's vibrations in the DFT code, 6 runs (81 atoms): 67 to 146 s each on one H100.", "PBEsol relaxation of a bulk metal in the DFT code (1 atoms): 7 s on 8 vCPUs (AMD EPYC).", "PBEsol relaxation of a clean slab, 2 runs (80 atoms): 91 to 442 s each on 16 vCPUs (AMD EPYC, Intel Xeon).", "PBEsol single point of a clean slab, with the search for lower states, in the DFT code (80 atoms): 520 s on 16 vCPUs (Intel Xeon).", "PBEsol states of a free atom in the DFT code (1 atoms): 58 s on 8 vCPUs (AMD EPYC).", "PBEsol points that settle a minimum, and its search for lower states, in the DFT code, 3 runs (81 atoms): 28 to 39 s each on one H100.", "PBEsol points that settle a saddle, and its search for lower states, in the DFT code, 4 runs (81 atoms): 36 to 59 s each on one H100.", "RPBE relaxation of a bulk metal in the DFT code (1 atoms): 8 s on 8 vCPUs (AMD EPYC).", "RPBE relaxation of a clean slab, 2 runs (80 atoms): 91 to 524 s each on 16 vCPUs (Intel Xeon, Intel Xeon 6975P-C).", "RPBE single point of a clean slab, with the search for lower states, in the DFT code (80 atoms): 491 s on 16 vCPUs (Intel Xeon).", "RPBE states of a free atom in the DFT code (1 atoms): 18 s on 8 vCPUs (AMD EPYC).", "RPBE points that settle a minimum, and its search for lower states, in the DFT code, 3 runs (81 atoms): 34 to 39 s each on one H100.", "RPBE points that settle a saddle, and its search for lower states, in the DFT code, 4 runs (81 atoms): 41 to 85 s each on one H100."]}